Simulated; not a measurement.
{"formula": "Ti3RhC2", "space_group": "P6_3/mmc", "property": "electric field gradients and quadrupole couplings", "method": {"name": "r²SCAN", "program": "dft", "known_error": "In our tests on 74 crystals, 83 quadrupole couplings of various elements lay typically 10% from the measured ones, and within 25% four times in five, though small ones can be far off."}, "notes": ["The gradients are for atoms at rest. Vzz is the tensor's principal value of largest size. A coupling is the size of eQVzz/h, for the isotope's tabulated quadrupole moment Q (Stone, IAEA, INDC(NDS)-0833, 2021). A site's number counts its element's sites in the structure's order."], "caution": "Some of these results are doubtful; see the notes after them.", "structure": {"cell": {"a": 3.041, "c": 17.756}, "sites": [["Ti", "2a", 0, 0, 0], ["Ti", "4f", "1/3", "2/3", 0.1362], ["Rh", "2b", 0, 0, 0.25], ["C", "4f", "1/3", "2/3", 0.5728]], "relaxed_in": "r²SCAN", "starting_structure": "a calculated one, made by putting other elements into a structure from the Materials Project or the Crystallography Open Database and relaxing it with the learned potential PET-OMat"}, "values": {"sites": {"Ti1": {"Vzz_1e21_V_per_m2": -0.01}, "Ti2": {"Vzz_1e21_V_per_m2": 0.26, "asymmetry": 0.0, "Vzz_axis": "along c", "isotope": "49Ti", "quadrupole_coupling_size_MHz": 1.57, "highest_NQR_line_MHz": 0.337}, "Rh": {"Vzz_1e21_V_per_m2": 14.7, "asymmetry": 0.0}, "C": {"Vzz_1e21_V_per_m2": 0.31, "asymmetry": 0.0}}}, "ground_state": {"method": "r²SCAN", "program": "dft", "energy_above_hull_meV_per_atom": 50, "magnetic_order": "none"}, "notes_on_the_results": {"notes": ["At Ti1, a coarser mesh of k-points changes the gradient by 91%.", "At Rh and C, a coarser mesh of k-points may change the gradient by up to a quarter, or by 0.04 × 10²¹ V/m² where it is small.", "At Ti1 the asymmetry comes out as 0.00, with Vzz along c, and 49Ti's coupling and highest NQR line as 0.037 and 0.008 MHz. Only Vzz is given as a value, and it shows only that the gradient is near zero, since in a metal so small a one may be mostly the k-mesh's noise."]}, "run_times": {"this_property": ["r²SCAN single point with electric field gradients (12 atoms, 1,764 k-points): 8 s on 16 vCPUs (AMD EPYC).", "r²SCAN single point with electric field gradients (12 atoms, 768 k-points): 11 s on 4 vCPUs (AMD EPYC).", "Together these used 2.9 vCPU-minutes."]}}